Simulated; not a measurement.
{"formula": "HfSe2", "space_group": "P-3m1", "property": "point defect", "of": {"defect": "interstitial Se"}, "method": {"name": "HSE06 supercell at one k-point, with the atoms relaxed from where r²SCAN+rVV10 left them after a search in PBEsol, and corrected for its size, with r²SCAN+rVV10's changes of energy in a larger supercell of 108 atoms", "program": "VASP 6.6.1, with our DFT code for the band gap and the permittivities, our DFT code for the step to the valence-band top and the gap's change on relaxing, and pydefect 0.10.1 for the correction", "known_error": "This sort of defect wasn't checked systematically, but donors' levels deeper than 0.1 eV were 0.3 eV from measured ones on average, and anion vacancies' 0.5 eV; those tests had no larger supercell and no relaxation in the hybrid. Any check of this hybrid's levels against measurement, here or in the notes, used r²SCAN's step from the supercell's highest filled level to the valence-band top. None was repeated with the hybrid's own step, which is used here. That step is calculated in our DFT code, and is taken to be the same in VASP. VASP's relaxation of the perfect crystal in the hybrid isn't borne out by our DFT code, in which it raises the energy by 0.3 meV per atom, so its effect on the band edges is unsure."}, "notes": ["Charges from +2 to −2 were calculated, in a supercell of 54 atoms whose images lie 11.3 Å apart. There, at one mean-value k-point, away from Γ, VASP relaxed 19 defect structures with PBEsol, and then, with r²SCAN+rVV10, the best at each charge that the defect held. A relaxation stops, often at its first step in the second functional, once it is predicted to gain under 4 meV more in the first or 8 meV in the second, and that gain is counted. One that runs out of steps may have up to 50 meV left. The size correction (after Kumagai and Oba) uses a static permittivity of 6 to 44 by axis.", "Only the nearest neighbours are listed, so longer bonds may be left out.", "The remaining notes are on the crystal's structure and ground state.", "With spin–orbit coupling a gap in r²SCAN+rVV10 is usually too narrow, so it needn't be nearer the real one than the gap without."], "caution": "The crystal's structure or ground state is in some doubt; see the notes after the results.", "structure": {"cell": {"a": 3.752, "c": 6.207}, "sites": [["Hf", "1a", 0, 0, 0], ["Se", "2d", "1/3", "2/3", 0.2511]], "relaxed_in": "r²SCAN+rVV10", "starting_structure": "a calculated one from the Materials Project"}, "values": {"host_band_gap_eV": 1.18, "stable_charges": [0], "transition_levels": []}, "ground_state": {"method": "r²SCAN+rVV10", "program": "our DFT code", "energy_above_hull_meV_per_atom": 0, "magnetic_order": "none"}, "notes_on_the_results": {"notes": ["VASP then relaxed the perfect cell and four of the defect's structures in HSE06, on the same lattice but without dispersion forces. The perfect cell's atoms moved by up to 0.01 Å, which gained 0.02 eV, and the defect's structures were given the same moves beforehand. The valence-band top is the perfect cell's highest level, moved by HSE06's own step from its k-point to the true top. The gap of 1.18 eV is HSE06's by our DFT code on r²SCAN's structure, plus the 0.02 eV by which relaxing widened it in the crystal's own cell. These values leave out spin–orbit coupling, which narrows the ground state's gap by 0.18 eV. The step from the perfect cell's highest filled level to the valence-band top is 0.29 eV, by two HSE06 runs in our DFT code: the relaxed perfect supercell at its one k-point, and the crystal's own cell on a k-mesh, with its atoms given that part of the supercell's moves which keeps the crystal's symmetry. Having only one k-point shifts that level, usually downwards through the exact exchange, and counting the step from it cancels that error.", "With r²SCAN+rVV10, VASP also relaxed the states that are stable or nearly so in a larger supercell, of 108 atoms whose images lie 14.4 Å apart, and corrected them likewise. That changed their energies by +0.29 eV at +2, +0.12 eV at +1 and +0.23 eV at 0. HSE06 wasn't run in that cell, and its energies at those charges are given the same changes.", "The defect is neutral at every Fermi level, with no level found in the gap. No positive state was found to be stable in the gap (though the crossing (+2/0) lies only 0.03 eV inside the valence band). No negative state was found to be stable in the gap (though the crossing (0/−2) lies only 0.25 eV inside the conduction band).", "Counting from the valence-band top, the study from r²SCAN+rVV10's energies, in HSE06's gap of 1.16 eV on r²SCAN's structure, has no level in the gap.", "At a charge of 0, it has 2 Se at 2.37 to 2.81 Å and 2 Hf at 2.59 to 2.71 Å, and one Se atom has moved 1.3 Å away from it.", "At a charge of +2 it can rearrange, but the best such structure that was found misses being stable by 0.06 eV where it comes nearest: it has 2 Se at 2.39 to 2.47 Å and 1 Hf at 2.66 Å.", "The defect's own relaxation in HSE06 gained 0.05 eV at +2, 0.03 eV at +1, 0.01 eV at 0 and 0.01 eV at −2.", "The remaining notes are on the crystal's structure and ground state.", "At its size, the gap in r²SCAN+rVV10 is typically 20 to 40% too narrow, by our tests, and can be under half the real one."]}, "run_times": {"this_property": ["Our DFT code, r²SCAN single point, 2 runs (3 atoms): 5 s (144 k-points) and 8 s (600 k-points) on 4 vCPUs (AMD EPYC).", "Our DFT code, r²SCAN single point with band energies, 4 runs (3 atoms): from 5 s (320 k-points, bands at 15 k-points) to 7 s (320 k-points, bands at 207 k-points) on 4 vCPUs (AMD EPYC), summing to 23 s.", "Our DFT code, HSE06 single point with band energies (3 atoms, 243 k-points, bands at 4 k-points): 40 s on 16 vCPUs (AMD EPYC).", "Our DFT code, r²SCAN DFPT Γ-point phonons, permittivity and Born charges with their ground state (3 atoms, 243 k-points, 1,125-point k-mesh for the density and further k-points of its own for the field's response): 58 s on 4 vCPUs (AMD EPYC).", "pydefect, finite-size charge corrections, 21 runs: 2 to 4 s each on 4 vCPUs, summing to 48 s.", "Our DFT code, HSE06 single point of the perfect supercell for the step to the valence-band top (54 atoms, 1 k-point): 33 s on 16 vCPUs (Intel Xeon).", "Our DFT code, HSE06 single point with band edges, on the relaxed atoms, for the step to the valence-band top (3 atoms, 256 k-points): 12 s on 16 vCPUs (Intel Xeon).", "Our DFT code, HSE06 single point with band edges for the step to the valence-band top (3 atoms, 256 k-points): 10 s on 16 vCPUs (Intel Xeon).", "Its runs, timed or not, include those on the perfect crystal, and the semilocal search for the defect's structures."]}}